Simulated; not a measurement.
{"material": "amorphous Al₃₈Si₂₈Sr₂₀Hf₁₄ oxynitride with 22% N", "family": "amorphous high-κ oxides", "design": {"base": "Al", "second": "Hf", "second_percent": 14, "third": "Sr", "third_percent": 20, "fourth": "Si", "fourth_percent": 28, "nitrogen": 22}, "nominal_atomic_percent": {"Al": 15.51, "Hf": 5.71, "N": 13.02, "O": 46.17, "Si": 11.43, "Sr": 8.16}, "method": "One cell of this glass, which learned potentials quenched from the melt and DFT then relaxed. One cell's values scatter about the glass's. Springs kept the hot anions from pairing. So fast a quench leaves more disorder than a real glass has, and the composition may really crystallise or unmix. VASP then calculated the cells in r²SCAN+rVV10 at one k-point, without spin. A cell counts as relaxed if no force is over 0.15 eV/Å. A learned potential proposes how the ions follow a strain or a field, and directions in which it slides are pinned. That can leave one cell's modulus a fifth too high. The moduli are Voigt's averages, an upper bound. Neighbours are counted within 1.32 times the cation's usual distance to its three nearest anions, and their means are over the cations. The mean bond length averages each kind of bond's median. The formation energy is from the elements' crystals and molecules, whose runs had their own cutoff and k-meshes, with no correction. The electrons' responses are plain r²SCAN's. The spectrum is of independent electrons on a finer mesh, with the empty bands raised by HSE06's shift. Tauc's line is fitted where α is 30,000 to 200,000 per cm, and no gap is given where it ends well below the cells' lowest transitions. The index is at 633 nm, from ε∞ in a finite field, with that spectrum's dispersion.", "check_against_measurements": {"summary": "Against measurements on dense films and bulk glasses of oxides and oxynitrides, this method's mean error, and its root-mean-square error in a change, were: density 1% low and 5% (45 cases); Young's modulus 18% low and 21% (29 cases); index 1% high and 3% (34 cases); dielectric constant κ 3% low and 37% (76 cases); Tauc gap 13% low and 23% (31 cases, and 1 with no value). Over amorphous materials of all sorts, they were 1% high and 2% for 50 bond lengths, and 1% high and 13% for 53 coordination numbers. No formation energy or thermal conductivity was compared.", "properties": {"density": {"bar": "met", "least_change_taken_as_resolved": "12%"}, "Young's modulus": {"bar": "missed, with an error in a change of 21% (23% among films), against a bar of 11% and 64% for predicting no change", "least_change_taken_as_resolved": "26%"}, "refractive index": {"bar": "missed, with an error in a change of 4.1% among films, against a bar of 3.5% and 19% for predicting no change", "least_change_taken_as_resolved": "7%"}, "dielectric constant κ": {"bar": "missed, with an error in a change of 37% (45% among films), against a bar of 15% and 90% for predicting no change", "least_change_taken_as_resolved": "57%"}, "Tauc gap": {"bar": "missed, with an error in a change of 23%, against a bar of 9% and 39% for predicting no change", "least_change_taken_as_resolved": "26%"}, "mean bond length": {"bar": "missed, with an error in a change of 2.7% among films, against a bar of 2% and 22% for predicting no change", "least_change_taken_as_resolved": "4%"}, "mean coordination number": {"bar": "missed, with an error in a change of 13% (15% among films), against a bar of 10% and 69% for predicting no change", "least_change_taken_as_resolved": "17%"}}}, "atoms_in_the_cell": {"Al": 15, "Hf": 5, "N": 13, "O": 45, "Si": 12, "Sr": 8}, "density_g_per_cm3": 3.965, "youngs_modulus_gpa": 93.142, "mean_coordination": 4.625, "mean_bond_length_angstrom": 2.029, "formation_energy_ev_per_atom": -2.776, "static_dielectric_constant": 9.697, "refractive_index": 1.756, "tauc_gap_ev": 4.943, "bulk_modulus_gpa": 72.667, "shear_modulus_gpa": 36.203, "electronic_dielectric_constant": 3.011, "hse06_gap_between_levels_at_gamma_ev": 3.946, "failures": [], "structure_from_the_learned_potential": {"cubic_cell_side_angstrom": 11.107, "positions_angstrom": {"Al": [[5.626, 5.205, 7.857], [9.697, 4.236, 3.595], [4.342, 10.038, 1.517], [7.382, 6.933, 0.635], [3.348, 1.968, 5.055], [5.895, 0.613, 6.009], [6.46, 9.546, 10.537], [2.676, 5.136, 0.248], [8.49, 2.044, 9.791], [4.156, 6.218, 5.882], [2.689, 10.584, 3.447], [9.151, 0.095, 4.255], [4.959, 9.138, 4.795], [0.574, 5.528, 2.524], [6.229, 1.285, 0.578]], "Hf": [[8.808, 7.512, 3.482], [8.701, 5.478, 8.923], [3.123, 3.294, 8.482], [1.765, 7.78, 4.512], [3.268, 2.728, 1.566]], "N": [[6.689, 1.958, 10.102], [9.924, 0.159, 2.574], [2.854, 2.975, 3.57], [3.204, 6.551, 10.317], [3.758, 7.843, 5.118], [6.507, 1.007, 7.623], [0.444, 4.268, 4.096], [9.167, 9.384, 4.592], [2.965, 0.113, 1.723], [4.004, 6.108, 7.669], [3.942, 1.342, 8.851], [1.109, 9.587, 3.615], [5.147, 3.525, 8.227]], "O": [[0.516, 10.187, 0.945], [7.575, 1.219, 1.75], [5.706, 6.488, 0.291], [10.579, 8.852, 8.233], [2.118, 10.638, 7.694], [2.468, 0.501, 4.82], [1.235, 1.791, 1.071], [1.773, 4.872, 8.735], [5.126, 2.163, 1.604], [2.915, 5.437, 4.906], [9.514, 2.809, 2.52], [10.079, 1.132, 5.304], [7.305, 6.849, 2.42], [9.535, 1.589, 0.079], [9.065, 0.975, 8.405], [0.468, 7.67, 6.039], [8.113, 4.173, 4.443], [5.14, 8.596, 9.804], [2.388, 3.154, 6.086], [6.629, 8.606, 4.775], [5.618, 10.706, 0.502], [1.704, 7.462, 8.244], [6.888, 6.092, 8.595], [2.897, 3.485, 10.621], [10.365, 6.244, 8.108], [4.983, 10.271, 6.079], [9.26, 3.57, 9.319], [9.927, 5.829, 2.822], [8.427, 6.588, 5.23], [1.696, 6.78, 2.884], [7.611, 10.255, 9.474], [3.691, 4.717, 1.612], [10.081, 8.473, 2.123], [1.035, 4.966, 0.94], [7.928, 9.916, 6.975], [4.382, 9.866, 3.309], [1.4, 1.991, 8.533], [8.697, 6.307, 10.749], [1.966, 0.025, 10.232], [5.994, 5.437, 5.907], [5.058, 1.879, 5.201], [8.331, 4.531, 6.97], [4.125, 8.36, 1.058], [7.336, 0.157, 4.852], [7.537, 8.644, 0.395]], "Si": [[2.072, 4.066, 4.655], [5.598, 1.955, 8.745], [7.696, 5.233, 5.671], [9.185, 1.419, 1.653], [7.762, 11.105, 8.11], [0.144, 7.523, 7.663], [2.67, 6.23, 8.721], [2.386, 0.662, 8.781], [4.538, 7.463, 10.832], [10.941, 9.81, 2.425], [1.656, 0.244, 0.679], [7.728, 9.616, 5.392]], "Sr": [[0.31, 3.276, 10.502], [6.556, 2.539, 3.504], [0.583, 1.741, 3.537], [10.195, 2.844, 7.024], [4.679, 6.547, 2.667], [3.825, 9.021, 7.766], [9.749, 8.926, 10.534], [0.128, 10.312, 6.405]]}}, "structure_relaxed_by_dft": {"cubic_cell_side_angstrom": 11.067, "positions_angstrom": {"Al": [[5.628, 5.146, 7.807], [9.736, 4.24, 3.587], [4.341, 10.001, 1.494], [7.344, 6.814, 0.662], [3.42, 1.95, 5.026], [5.935, 0.655, 5.928], [6.475, 9.471, 10.527], [2.726, 5.099, 0.238], [8.464, 1.982, 9.748], [4.156, 6.216, 5.855], [2.689, 10.562, 3.413], [9.047, 0.112, 4.233], [4.905, 9.131, 4.812], [0.649, 5.535, 2.548], [6.252, 1.274, 0.63]], "Hf": [[8.782, 7.465, 3.456], [8.647, 5.425, 8.888], [3.125, 3.314, 8.351], [1.688, 7.886, 4.536], [3.196, 2.676, 1.5]], "N": [[6.666, 1.88, 10.068], [9.835, 0.192, 2.566], [2.882, 2.914, 3.533], [3.197, 6.525, 10.256], [3.66, 7.876, 5.205], [6.51, 0.946, 7.59], [0.523, 4.283, 4.117], [9.122, 9.334, 4.54], [2.95, 0.107, 1.677], [3.971, 5.976, 7.621], [3.899, 1.31, 8.712], [1.066, 9.643, 3.594], [5.171, 3.468, 8.193]], "O": [[0.467, 10.17, 0.93], [7.532, 1.481, 1.866], [5.666, 6.432, 0.292], [10.487, 8.704, 8.312], [1.971, 10.608, 7.642], [2.551, 0.488, 4.805], [1.203, 1.787, 1.071], [1.746, 4.836, 8.717], [5.033, 2.096, 1.533], [3.121, 5.351, 4.755], [9.668, 2.884, 2.449], [9.984, 1.146, 5.292], [7.266, 6.686, 2.447], [9.472, 1.562, 0.092], [9.077, 0.905, 8.373], [0.379, 7.664, 6.026], [8.146, 4.168, 4.411], [5.147, 8.565, 9.749], [2.483, 3.164, 6.066], [6.552, 8.521, 4.809], [5.692, 10.636, 0.567], [1.7, 7.412, 8.17], [6.851, 6.089, 8.552], [2.898, 3.454, 10.565], [10.344, 6.104, 8.047], [4.949, 10.31, 6.044], [9.202, 3.519, 9.274], [9.965, 5.845, 2.844], [8.45, 6.58, 5.237], [1.725, 6.822, 2.941], [7.63, 10.158, 9.461], [3.73, 4.676, 1.622], [10.032, 8.456, 2.105], [1.097, 4.969, 0.962], [7.971, 9.81, 6.96], [4.34, 9.767, 3.277], [1.361, 2.035, 8.47], [8.664, 6.181, 10.744], [1.922, 0.056, 10.166], [5.992, 5.423, 5.836], [5.141, 1.955, 5.126], [8.273, 4.488, 6.951], [4.087, 8.34, 1.013], [7.302, 0.078, 4.849], [7.51, 8.529, 0.439]], "Si": [[2.161, 4.046, 4.603], [5.584, 1.892, 8.701], [7.695, 5.222, 5.641], [9.157, 1.505, 1.684], [7.757, 11.004, 8.087], [0.119, 7.428, 7.652], [2.658, 6.188, 8.675], [2.313, 0.689, 8.702], [4.528, 7.427, 10.766], [10.852, 9.82, 2.422], [1.62, 0.244, 0.658], [7.695, 9.52, 5.376]], "Sr": [[0.289, 3.309, 10.478], [6.208, 3.079, 3.34], [0.593, 1.696, 3.598], [10.193, 2.863, 7.003], [4.554, 6.596, 2.686], [3.774, 9.113, 7.755], [9.727, 8.849, 10.585], [10.914, 10.283, 6.577]]}}, "run_times": ["melt and quench on the learned potential PET-MAD-S 1.6 (with VASP's single points, to correct its pressure), 6 runs (98 to 103 atoms): 4,845 to 5,221 s each on 4 vCPUs (AMD EPYC).", "r²SCAN+rVV10 relaxation in VASP, 6 runs (98 to 103 atoms): 314 to 1,509 s each on 16 vCPUs (AMD EPYC, Intel Xeon).", "r²SCAN response to a field in VASP, 4 runs (98 to 103 atoms): 838 to 1,613 s each on 16 vCPUs (AMD EPYC, Intel Xeon).", "r²SCAN+rVV10 force constants in VASP, 4 runs (98 to 103 atoms): 427 to 774 s each on 16 vCPUs (AMD EPYC).", "r²SCAN+rVV10 elastic constants in VASP, 6 runs (98 to 103 atoms): 950 to 1,367 s each on 16 vCPUs (AMD EPYC, Intel Xeon).", "HSE06 levels in VASP, 4 runs (98 to 103 atoms): 111 to 222 s each on 16 vCPUs (AMD EPYC, Intel Xeon).", "r²SCAN optical spectrum in VASP, 4 runs (98 to 103 atoms): 619 to 813 s each on 16 vCPUs (AMD EPYC)."]}